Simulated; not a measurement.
{"formula": "Ca10(PO4)6Te", "space_group": "P-3", "property": "lattice thermal conductivity", "of": {"temperature_K": 600}, "method": {"name": "the phonons' Boltzmann equation with three-phonon, four-phonon and isotope scattering, and wave-like tunnelling between branches, on forces from r²SCAN", "program": "The DFT code, phono3py 4.13 and FourPhonon 1.3, with our own scripts for the force constants", "known_error": "In our tests near 300 K, some in PBEsol, crystals that were too anharmonic for this method or had imaginary modes came out at 0.3 to 4 times the measured value."}, "notes": ["The crystal is taken as perfectly ordered, and any mixing of its elements on one kind of site, as in a solid solution, would usually lower the conductivity, and greatly if their masses differ widely.", "An element's sites are numbered in the order in which the structure lists them.", "Wavevectors q are in the reciprocal axes of the conventional cell.", "The values leave out spin–orbit coupling.", "The remaining notes are on the crystal's structure and ground state.", "The gap in r²SCAN is typically 20 to 30% too narrow, by our tests.", "With spin–orbit coupling a gap in r²SCAN is usually too narrow, so it needn't be nearer the real one than the gap without."], "caution": "Some of these results are doubtful; see the notes after them.", "structure": {"cell": {"a": 9.58, "c": 6.847}, "sites": [["Ca", "2d", "1/3", "2/3", 0.0098], ["Ca", "2d", "1/3", "2/3", 0.5187], ["Ca", "6g", 0.0176, 0.273, 0.7398], ["P", "6g", 0.0302, 0.4024, 0.2476], ["O", "6g", 0.0735, 0.3096, 0.3977], ["O", "6g", 0.0965, 0.3964, 0.0461], ["O", "6g", 0.1171, 0.5838, 0.3031], ["O", "6g", 0.1548, 0.6706, 0.7523], ["Te", "1a", 0, 0, 0]], "relaxed_in": "r²SCAN", "starting_structure": "a guess, made by putting other elements into another crystal's structure, and relaxing or resizing it with learned potentials"}, "values": {"conductivity_W_per_m_K": null}, "ground_state": {"method": "r²SCAN", "program": "dft", "energy_above_hull_meV_per_atom": 0, "magnetic_order": "none"}, "notes_on_the_results": {"notes": ["The conductivity isn't settled, since at 600 K the calculated widths of its phonons are on average 9.0% of their frequencies, and we trust this perturbation theory only up to 8%. Without four-phonon scattering, whose calculated rates are unsure once they are so high, the mean width would be 5.3%. The fitted force constants give no imaginary phonon.", "The solution itself came to 1.02 W/(m K), as a mean over directions. That and the figures below may be far off, and count as no values. In our tests, crystals that were too anharmonic mostly came out at 0.4 to 0.9 times their measured conductivities, but CuI at 4 times. The force constants were fitted to the forces in 48 randomly displaced supercells, with Born charges found by perturbation theory with r²SCAN.", "By direction, the solution came to 0.95 W/(m K) in the plane of a and b, and 1.17 along c.", "The heat capacity is 2.76 MJ/(m³ K). In displacements as large as classical thermal motion's, the cubic forces are 20% of the harmonic ones. The strongest bonds set that figure, which says little of a loosely held atom. Over all the modes, most of which carry little heat, the phonons' widths are on average 9.0% of their frequencies, and would be 5.3% without four-phonon scattering. Four-phonon collisions make 34% of the scattering of those that carry the heat.", "Half of the heat is carried by phonons below 69 cm⁻¹, and nine tenths below 306, in a spectrum that reaches 1137 and whose widest gap runs from 610 to 940. Half is carried by free paths of over 1.3 nm, in modes that hold 1.2% of the heat capacity. Half is carried by phonons that are faster than 2.0 km/s, and half by those that live longer than 0.61 ps. These medians follow whichever modes still carry the heat, so more scattering can raise them.", "By frequency, in steps of 100 cm⁻¹ from zero, the shares of the heat are 66, 16, 8, 3, 1 and 1%, with 5% above 600. By branch, counted from the lowest at each wavevector, the first 6 carry 13, 31, 7, 3, 3 and 2%, and the other 117 together 40%.", "These are the 8 modes with the largest shares of the heat on this mesh of 125 wavevectors, each with its number of equivalent wavevectors, its frequency, speed and lifetime, and their joint share: branch 2 at q = (1/5, 0, 0), ×6, 29 cm⁻¹, 3.3 km/s, 4.8 ps, 11.1%; branch 1 at q = (0, 0, 1/5), ×2, 35 cm⁻¹, 3.3 km/s, 3.8 ps, 4.2%; branch 2 at q = (0, 0, 1/5), ×2, 35 cm⁻¹, 3.3 km/s, 3.8 ps, 4.2%; branch 2 at q = (0, 1/5, 1/5), ×6, 45 cm⁻¹, 3.0 km/s, 2.0 ps, 4.0%; branch 3 at q = (1/5, 0, 0), ×6, 47 cm⁻¹, 4.2 km/s, 1.0 ps, 3.8%; branch 1 at q = (1/5, 0, 0), ×6, 25 cm⁻¹, 2.9 km/s, 1.7 ps, 3.0%; branch 2 at q = (1/5, 0, 1/5), ×6, 45 cm⁻¹, 3.1 km/s, 1.4 ps, 2.9%; branch 7 at q = (0, 1/5, 1/5), ×6, 90 cm⁻¹, 4.8 km/s, 0.40 ps, 2.0%. The modes nearest Γ also stand for the longer waves that the mesh misses, so their shares, and those of the lowest frequencies, depend on the mesh. The four-phonon rates are sampled at random, so the lifetime and share of a mode that is scattered mostly that way can be far off.", "It would be 19% higher without four-phonon scattering, the same with one isotope of each element, and the same by relaxation times. Tunnelling between modes gives 73% of it, or 0.74 W/(m K), which is left out of the shares of the heat above. Our own correction for the longest sound waves, which phono3py's mesh samples poorly, gives 4% of the conductivity. In grains of 100 nm, whose walls scatter every phonon, it is 1.01 W/(m K), or 99% as much. That includes 0.74 W/(m K) of tunnelling, which was calculated again with the walls' scattering added to the modes' widths. Of the heat in those grains, tunnelling aside, half is carried below 73 cm⁻¹ and nine tenths below 311, and the lowest three branches carry 49%. With tunnelling, the conductivity within such a grain is 0.93 W/(m K) along a, 0.93 along b and 1.15 along c. Tunnelling isn't calculated again for the mean values without four-phonon scattering and with one isotope of each element, but is held at 0.74 W/(m K).", "By the fitted force constants, the lowest optical mode at Γ is 61 cm⁻¹, with 51% of its kinetic energy on O (24% on O1 and 12% on O3) and 33% on Ca (22% on Ca3); and the lowest mode of the waves that double the cell, at L, is 41 cm⁻¹, with 44% of its kinetic energy on O (26% on O1 and 11% on O3), 26% on Ca (21% on Ca3) and 24% on Te. A mode can be low because its atoms are heavy, so these shares needn't show which atom is held most loosely.", "At 600 K its phonons are strongly damped. Heat then also shifts their frequencies, which is left out, and can change the value by a third or more.", "A separate calculation of its harmonic spectrum, by frozen waves, found no imaginary mode at its own wavevectors.", "The remaining notes are on the crystal's structure and ground state.", "The ground state's band edges weren't searched for again with spin–orbit coupling, so its gap with that may be too wide."]}, "run_times": {"this_property": ["Drawing of randomly displaced supercells: 4 s on 4 vCPUs (AMD EPYC).", "r²SCAN single point, 52 runs: from 8 s (123 atoms, 2 k-points) to 33 s (205 atoms, 2 k-points) on 16 vCPUs, summing to 16 min.", "r²SCAN DFPT permittivity and Born charges with their ground state (41 atoms, 24 k-points, further k-points of its own for the field's response): 38 s on 16 vCPUs (AMD EPYC).", "phono3py and FourPhonon, phonon Boltzmann transport with three-phonon scattering and randomly sampled four-phonon processes, after a fit of force constants to given forces (41 atoms, 125 three-phonon q-points): 9.0 min on 16 vCPUs (Intel Xeon).", "Together these used 6.7 vCPU-hours."]}}